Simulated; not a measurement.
{"formula": "Sm3Tl5", "space_group": "Cmcm", "property": "surface energy and work function", "of": {"face": "(1 1 0)", "termination": "Tl, with Tl at 0.43 Å and 2 Sm at 1.25 Å beneath it as cut"}, "method": {"name": "r²SCAN on a slab", "program": "our DFT code", "known_error": "In our r²SCAN tests, work functions were 0.2 eV too low on average and up to 0.7 (37 faces of 16 crystals), and five elements' mean surface energies within 21% of measurement; compounds' are untested."}, "notes": ["The surface stress is rough: in our test on one face of a metal, it went from 0.8 to 1.9 N/m with the mesh and the thickness.", "The cut parts a slightly buckled plane of atoms, and a face that ends in the whole plane can have very different values.", "The cut breaks 23.2 Sm–Tl (3.17 to 3.58 Å) and 2.9 Tl–Tl (3.37 Å) bonds per nm², for the two new faces together.", "The slab is bare and stoichiometric. A learned potential (PET-OMat) chose its cut and starting positions, from which r²SCAN relaxed it. A reconstruction may have been missed, and no other thickness was tried.", "The values leave out spin–orbit coupling.", "The remaining notes are on the crystal's structure and ground state.", "Sm is calculated as trivalent, with its 4f electrons held in the core, so their moment and levels are left out. Its PAW file is pslibrary's, regenerated with an added f projector that was set by agreement with VASP.", "The ground state's values with spin–orbit coupling are our DFT code's without it, plus the changes that VASP finds in r²SCAN, since our DFT code can't add it with our PAW files that hold 4f electrons in the core."], "structure": {"cell": {"a": 10.158, "b": 8.235, "c": 10.56}, "sites": [["Sm", "4c", 0, 0.1233, 0.25], ["Sm", "8e", 0.2965, 0, 0], ["Tl", "4c", 0, 0.5076, 0.25], ["Tl", "8f", 0, 0.1938, 0.5413], ["Tl", "8g", 0.2179, 0.7931, 0.25]], "relaxed_in": "r²SCAN", "starting_structure": "a calculated one from the Materials Project", "slab": {"atoms": 32, "thickness_A": 12.8, "surface_cell": {"a": 6.54, "b": 10.56, "gamma": 90.0}}}, "values": {"surface_energy_J_per_m2": 0.84, "work_function_eV": 3.65, "tensile_surface_stress_averaged_over_directions_N_per_m": 0.5, "outer_atoms_move_out_from_slab_middle_A": {"Tl": 0.12}}, "ground_state": {"method": "r²SCAN", "program": "our DFT code", "energy_above_hull_meV_per_atom": 0, "magnetic_order_without_4f_moments": "none"}, "notes_on_the_results": {"notes": ["Another cut of this face gives 0.84 J/m²."]}, "run_times": {"this_property": ["The learned potential PET-OMat, first guess at the structure, which DFT may not use (16 atoms): 8 s on 4 vCPUs (Intel Xeon).", "The learned potential PET-OMat, screening and relaxations of candidate slabs, 3 runs (at most 112 atoms): from 51 s (1 face) to 5.4 min (12 faces) on 16 vCPUs (AMD EPYC), summing to 7.4 min.", "Our DFT code, r²SCAN relaxation in a fixed cell, 5 runs (cell with vacuum): from 38 s (16 atoms, 36 k-points, 6 steps) to 2.1 min (32 atoms, 24 k-points, 7 steps) on 16 vCPUs (Intel Xeon), summing to 8.0 min.", "Our DFT code, r²SCAN single point, 8 runs: from 32 s (16 atoms, 567 k-points) to 2.1 min (32 atoms, 45 k-points, cell with vacuum) on 16 vCPUs (Intel Xeon), summing to 9.8 min.", "Together these used 6.7 vCPU-hours.", "These runs were for 5 cuts of its faces together."]}}